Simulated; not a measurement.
{"formula": "Mg2FeV3O11", "space_group": "P-1", "property": "Bader charges", "method": {"name": "r²SCAN+U (U = 2.5 eV on Fe and 1 eV on V), with Bader's analysis of the density", "program": "our DFT code", "known_error": "In our tests on over 100 crystals, our DFT code's and VASP's mean charges of an element differed by 0.01 e in the median, and by about 0.3 e at most, in perchlorates, where our DFT code's match a calculation with all the electrons."}, "notes": ["Sites are numbered by element in the order of the structure's list, and are given only where an element's atoms differ by 0.05 e or more.", "A Bader charge is not an oxidation state: in a salt it's usually smaller, and in an alloy it also counts how the atoms share the space.", "Our own script averages the atoms' charges, and gives any maximum of the density on a bond between two like atoms of a non-metal or metalloid to those atoms.", "The remaining notes are on the crystal's structure and ground state.", "In our tests on oxides, the gap in r²SCAN with a U missed measured ones by 0.5 eV on average, and was about as often too wide as too narrow.", "r²SCAN+U can choose the wrong magnetic order, or give one to a crystal that really has none."], "values": {"mean_charges_e": {"Mg": 1.77, "Fe": 1.99, "V": 2.32, "O": -1.14}, "charges_of_unlike_sites_e": {"O1": -1.03, "O2": -1.14, "O3": -1.25, "O4": -0.95, "O5": -1.16, "O6": -1.21, "O7": -1.04, "O8": -1.14, "O9": -1.22, "O10": -1.24, "O11": -1.13}, "mean_basin_volumes_Å3": {"Mg": 4.9, "Fe": 8.1, "V": 7.2, "O": 15.1}}, "structure": {"cell": {"a": 6.415, "b": 6.788, "c": 10.089, "alpha": 97.62, "beta": 103.17, "gamma": 101.53}, "sites": [["Mg", "2i", 0.1703, 0.3765, 0.3368], ["Mg", "2i", 0.3054, 0.327, 0.9962], ["Fe", "2i", 0.2438, 0.9961, 0.7279], ["V", "2i", 0.2667, 0.8299, 0.0325], ["V", "2i", 0.3016, 0.9265, 0.3747], ["V", "2i", 0.3324, 0.5091, 0.7039], ["O", "2i", 0.0069, 0.7341, 0.0164], ["O", "2i", 0.0961, 0.0566, 0.3327], ["O", "2i", 0.1657, 0.6901, 0.71], ["O", "2i", 0.1894, 0.6842, 0.3468], ["O", "2i", 0.2604, 0.2918, 0.7734], ["O", "2i", 0.2874, 0.019, 0.9319], ["O", "2i", 0.3054, 0.4263, 0.5392], ["O", "2i", 0.37, 0.9963, 0.5648], ["O", "2i", 0.3687, 0.6282, 0.9827], ["O", "2i", 0.3913, 0.3787, 0.2213], ["O", "2i", 0.3996, 0.9413, 0.2085]], "relaxed_in": "r²SCAN+U (U = 2.5 eV on Fe and 1 eV on V)", "starting_structure": "a calculated one from the Open Quantum Materials Database"}, "ground_state": {"method": "r²SCAN+U", "program": "our DFT code", "energy_above_hull_meV_per_atom": 4, "magnetic_order": "antiferromagnetic"}, "run_times": {"this_property": ["Our DFT code, r²SCAN+U single point with Bader charges (68 atoms, 60 k-points, spin-polarised): 6.7 min on 16 vCPUs (AMD EPYC)."]}}